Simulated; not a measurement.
{"formula": "Ag2MgSiTe4", "space_group": "I-42m", "property": "point defect", "of": {"defect": "Mg on Ag's site"}, "method": {"name": "HSE06 supercell at one k-point, with the atoms held where r²SCAN+rVV10 left them after a search in PBEsol, and corrected for its size", "program": "VASP 6.6.1, with our DFT code for the band gap and the permittivities, and pydefect 0.10.1 for the correction"}, "notes": ["Charges from +1 to −1 were calculated, in a supercell of 48 atoms whose images lie 11.7 Å apart. There, at one mean-value k-point, away from Γ, VASP relaxed nine defect structures with PBEsol, and then, with r²SCAN+rVV10, the best at each charge that the defect held. A relaxation stops, often at its first step in the second functional, once it is predicted to gain under 4 meV more in the first or 8 meV in the second, and that gain is counted. One that runs out of steps may have up to 50 meV left. The size correction (after Kumagai and Oba) uses a static permittivity of 9.8 to 9.9 by axis.", "Only the nearest neighbours are listed, so longer bonds may be left out.", "A shallow level's depth isn't the hybrid's own, since the model takes its mass and permittivity from the study in r²SCAN.", "The remaining notes are on the crystal's structure and ground state.", "r²SCAN+rVV10 puts Cu's and Ag's filled d levels too high, so such a compound's gap is typically 0.6 to 1.1 eV too narrow, and can close.", "With spin–orbit coupling a gap in r²SCAN+rVV10 is usually too narrow, so it needn't be nearer the real one than the gap without."], "caution": "Some of these results are doubtful; see the notes after them.", "structure": {"cell": {"a": 6.27, "c": 12.535}, "sites": [["Ag", "4d", 0, 0.5, 0.25], ["Mg", "2a", 0, 0, 0], ["Si", "2b", 0, 0, 0.5], ["Te", "8i", 0.2297, 0.2297, 0.3799]], "relaxed_in": "r²SCAN+rVV10", "starting_structure": "a calculated one, made by putting other elements into a structure from the Materials Project or the Crystallography Open Database and relaxing it with the learned potential PET-OMat"}, "values": {"host_band_gap_eV": 1.42, "stable_charges": [1, 0], "transition_levels": [{"charges": "+1/0", "above_valence_band_eV": 1.4, "below_conduction_band_eV": 0.03, "kind": "shallow donor"}]}, "ground_state": {"method": "r²SCAN+rVV10", "program": "our DFT code", "energy_above_hull_meV_per_atom": 30, "magnetic_order": "none"}, "notes_on_the_results": {"notes": ["VASP then ran HSE06 on two of the defect's structures and on the perfect cell, with the atoms held. Those are the states that were stable in r²SCAN or might become so, and the hybrid hasn't tested any other charge. The valence-band top is the perfect cell's highest level, moved by r²SCAN's step from its k-point to the true top, and the gap of 1.4 eV is HSE06's by our DFT code. These values leave out spin–orbit coupling, which narrows the ground state's gap by 0.18 eV.", "As the Fermi level rises through the gap, the defect's charge goes from +1 to 0. (+1/0) is shallow: no deeper state of its electron was found, and a hydrogen-like model with a calculated band mass of 0.17 free-electron masses binds it by roughly 0.025 eV. No negative state was found to be stable in the gap.", "Counting from the valence-band top, the study from r²SCAN+rVV10's energies, in the same gap, has (+1/0) shallow, about 0.025 eV from the conduction-band bottom by a hydrogen-like model.", "At a charge of +1, it has 4 Te at 2.77 Å, where Ag had 4 Te at 2.76 Å.", "At a charge of −1 the extra electrons spread widely from each of the search's usual starting structures that settled in PBEsol, whose conduction band lies too low. So three distorted starting structures were relaxed again at a k-point where that band lies 0.31 eV higher. None gave a settled structure with those electrons localised in the gap. A DX centre isn't ruled out."], "on_the_method": {"known_error": "This sort of defect wasn't checked systematically, but donors' levels deeper than 0.1 eV were 0.3 eV from measured ones on average, and anion vacancies' 0.5 eV."}}, "run_times": {"this_property": ["Our DFT code, r²SCAN single point, 2 runs (8 atoms): 10 s (36 k-points) and 12 s (147 k-points) on 4 vCPUs (AMD EPYC).", "Our DFT code, r²SCAN single point with band energies, 2 runs (8 atoms, 36 k-points): 12 s (bands at 17 k-points) and 16 s (bands at 39 k-points) on 4 vCPUs (AMD EPYC).", "Our DFT code, HSE06 single point with band energies (8 atoms, 75 k-points, bands at 3 k-points): 78 s on 16 vCPUs (AMD EPYC).", "Our DFT code, r²SCAN single point with band energies (8 atoms, 75 k-points, bands at 4 k-points): 12 s on 4 vCPUs (Intel Xeon Platinum 8488C).", "Our DFT code, r²SCAN DFPT Γ-point phonons, permittivity and Born charges with their ground state (8 atoms, 5×5×5 k-mesh, 7×7×7 k-mesh for the density and further k-points of its own for the field's response): 4.6 min on 4 vCPUs (Intel Xeon 6975P-C).", "pydefect, finite-size charge corrections, 10 runs: 2 to 4 s each on 4 vCPUs, summing to 27 s.", "Its runs, timed or not, include those on the perfect crystal, and the semilocal search for the defect's structures."]}}